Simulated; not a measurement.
{"formula": "Ta6VFe5", "space_group": "Cmmm", "property": "relaxed structure and formation energy", "method": {"name": "r²SCAN", "program": "our DFT code", "known_error": "On magnetic metals in our tests, it missed measured formation enthalpies by 0.08 eV per atom and volumes by 2% on average. Its competing phases and elements may have used any of our builds. Put on one zero, their energies agreed within 0.13 meV per atom in nine of ten, but about one magnetic run in fifty ended in another state."}, "notes": ["A learned potential took the relaxation's first steps, and DFT finished it. No distortion of lower symmetry was looked for, except any that an order of spins or orbitals brings, so the crystal may be unstable against one.", "The values with spin–orbit coupling rest on a further run, with no atom moved and the spins started along c. All the others leave it out. In our tests on six compounds, our DFT code and VASP differed by 0.01 eV per atom on average in the coupling's effect on the formation energy.", "The hull is built from a list of measured and predicted phases of these elements, in the same method. Most of those were relaxed by a learned potential and then loosely by DFT, which in a few left the potential's cell as it was.", "In our tests the cohesive energies of 22 transition metals missed by 0.4 eV per atom on average, and a compound carries its elements' errors in proportion.", "The states at the Fermi level are averaged over about 0.1 eV.", "A label such as Ta1 counts that element's sites, in the structure's order.", "The formation energy is relative to bcc Ta, bcc V and ferromagnetic bcc Fe.", "Our list of phases has no other structure of this formula, so none was compared.", "r²SCAN puts the magnetic metals Cr, Fe and Co too low in energy beside many of their compounds, so one that has been made can seem unstable, most of all where that element is among its competing phases. In our tests, the formation energies of CoSb, Co₂P, Zr₂Co, HfCo₂, FeGe, FeSi and Cr₃Si lay about 0.1 to 0.2 eV per atom above measured ones, but those of Pt's alloys with Cr or Fe (CrPt₃, FePt, FePt₃ and Fe₃Pt) lay about as far below.", "r²SCAN can give a metal moments that are too large, or that the real one lacks, and can choose the wrong order."], "caution": "Some of these results are doubtful; see the notes after them.", "structure": {"cell": {"a": 4.362, "b": 13.055, "c": 6.137}, "sites": [["Ta", "4k", 0, 0, 0.2528], ["Ta", "8n", 0, 0.3321, 0.2515], ["V", "2b", 0.5, 0, 0], ["Fe", "2c", 0.5, 0, 0.5], ["Fe", "4i", 0, 0.1662, 0], ["Fe", "4j", 0, 0.1681, 0.5]], "relaxed_in": "r²SCAN", "before_relaxation": {"source": "a calculated one from the Alexandria database", "space_group": "Cmmm", "cell": {"a": 4.344, "b": 13.052, "c": 6.146}, "sites": [["Ta", "4k", 0, 0, 0.2519], ["Ta", "8n", 0, 0.3329, 0.251], ["V", "2b", 0.5, 0, 0], ["Fe", "2c", 0.5, 0, 0.5], ["Fe", "4i", 0, 0.1684, 0], ["Fe", "4j", 0, 0.1675, 0.5]]}}, "values": {"formation_energy_eV_per_atom": -0.028, "energy_above_hull_meV_per_atom": 74, "cohesive_energy_eV_per_atom": 6.34, "band_gap_eV": 0.0, "states_at_fermi_level_per_eV_per_atom": 0.76, "unenhanced_sommerfeld_coefficient_mJ_per_K2_per_mol_of_atoms": 1.8, "density_g_per_cm3": 13.45, "volume_Å3_per_atom": 14.56, "magnetic_order": "ferromagnetic", "kind_of_order_is_decided_in_this_method": false, "net_moment_μB_per_formula_unit": 5.07, "formation_energy_with_spin_orbit_eV_per_atom": -0.044, "band_gap_with_spin_orbit_eV": 0.0, "states_at_fermi_level_with_spin_orbit_per_eV_per_atom": 0.75, "dimensions_of_bonding": 3, "is_polar": false, "nearest_neighbours_Å": {"Ta–Fe": 2.63, "Ta–V": 2.68}, "neighbours": {"Ta1": "6 Fe (2 at 2.66 and 4 at 2.67 Å), 2 V at 2.68 Å and 6 Ta (1 at 3.03, 4 at 3.09 and 1 at 3.10 Å)", "Ta2": "7 Fe (1 at 2.63, 3 at 2.66 and 3 at 2.67 Å), 1 V at 2.68 Å and 6 Ta (1 at 3.05, 2 at 3.06 and 3 at 3.09 Å)", "V": "8 Ta at 2.68 Å and 6 Fe (2 at 3.07 and 4 at 3.08 Å)", "Fe1": "8 Ta (4 at 2.66 and 4 at 2.67 Å), 2 V at 3.07 Å and 4 Fe at 3.09 Å", "Fe2": "8 Ta (2 at 2.66 and 6 at 2.67 Å), 4 Fe (2 at 3.07 and 2 at 3.09 Å) and 2 V at 3.08 Å", "Fe3": "8 Ta (2 at 2.63, 4 at 2.66 and 2 at 2.67 Å) and 6 Fe (2 at 3.05, 2 at 3.07 and 2 at 3.09 Å)"}, "lowest_mixture_of_other_formulas": [{"formula": "Ta2VFe3", "space_group": "P6_3/mmc", "share_of_atoms": 0.5, "formation_energy_eV_per_atom": -0.139, "structure_is_by_analogy": true}, {"formula": "Ta7Fe6", "space_group": "R-3m", "share_of_atoms": 0.361, "formation_energy_eV_per_atom": -0.089, "structure_is_from": "the Materials Project"}, {"formula": "Ta", "space_group": "P-42_1m", "share_of_atoms": 0.139, "formation_energy_eV_per_atom": -0.01, "lies_below_the_elements_reference": true, "structure_is_from": "the Materials Project"}], "energy_above_that_mixture_meV_per_atom": 74}, "notes_on_the_results": {"notes": ["The magnetic order is undecided, since the lowest states are too close to rank with confidence."]}, "run_times": {"relaxation_and_ground_state": ["The learned potential PET-OMat, first guess at the structure, which DFT may not use (12 atoms): 6 s on 4 vCPUs (AMD EPYC).", "Our DFT code, r²SCAN single point, 17 runs (12 atoms): from 9 s (192 k-points, light settings) to 1.8 min (192 k-points, spin-polarised, light settings) on 4 vCPUs, summing to 8.9 min.", "Our DFT code, r²SCAN single point, 24 runs (spin-polarised): from 17 s to 1.8 min (both of those: 24 atoms, 96 k-points, light settings) on 16 vCPUs, summing to 15 min.", "Our DFT code, r²SCAN relaxation, 5 runs (spin-polarised): from 17 s (12 atoms, 216 k-points, 7 steps) to 2.5 min (24 atoms, 135 k-points, 6 steps) on 16 vCPUs, summing to 5.5 min.", "Our DFT code, r²SCAN single point (12 atoms, 160 k-points, spin-polarised, light settings): 42 s on 4 vCPUs (AMD EPYC).", "Our DFT code, r²SCAN single point with band energies (12 atoms, 480 k-points, bands at 238 k-points, spin-polarised): 29 s on 16 vCPUs (Intel Xeon).", "Our DFT code, r²SCAN single point with density of states (12 atoms, 144 k-points, 1,152-point k-mesh for the density of states, spin-polarised): 11 s on 16 vCPUs (AMD EPYC).", "Our DFT code, r²SCAN+SOC single point with density of states (12 atoms, 144 k-points, 1,152-point k-mesh for the density of states): 1.8 min on 16 vCPUs (Intel Xeon).", "Together these used 6.7 vCPU-hours."]}}